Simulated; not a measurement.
{"formula": "CaZrO3", "space_group": "Pnma", "property": "infrared spectrum", "method": {"name": "r²SCAN, from the harmonic vibrations at Γ and the Born charges", "program": "dft", "known_error": "In our tests of r²SCAN on 200 measured infrared and Raman lines of 41 crystals, half of the frequencies were within 1.6% and nine in ten within 7%, soft ones worst, but no intensity was compared with a measurement."}, "notes": ["By symmetry, the optical modes are 7Ag + 5B1g + 7B2g + 5B3g, seen in Raman spectra alone; 9B1u + 7B2u + 9B3u, seen in infrared spectra alone; and 8Au, seen in neither.", "The lines are at their harmonic, transverse frequencies. Stability away from Γ wasn't calculated. Only some are described one by one, mostly the strongest. Intensities are areas, averaged over directions and for a mole of the formula as it's written. A relative one has the largest as 100, and is null where symmetry forbids the line. Brackets give the direction of the field that is absorbed. Only the main shares of the kinetic energy are given. A line with no motion named may still stretch bonds.", "The remaining notes are on the crystal's structure and ground state.", "The gap in r²SCAN is typically 20 to 30% too narrow, by our tests."], "caution": "Some of these results are doubtful; see the notes after them.", "values": {"infrared_active_lines": 25, "strongest_line_cm-1": 272, "its_intensity_km_per_mol": 799, "total_intensity_km_per_mol": 6275, "highest_polar_longitudinal_frequency_cm-1": 726, "lines": [{"frequency_cm-1": 91, "symmetry": "B2u (∥ b)", "relative_intensity": 39, "raman_active": false, "kinetic_energy": "O 62%, Zr 20%, Ca 18%"}, {"frequency_cm-1": 208, "symmetry": "B2u (∥ b)", "relative_intensity": 73, "raman_active": false, "kinetic_energy": "Zr 66%, O 28%"}, {"frequency_cm-1": 213, "symmetry": "B1u (∥ c)", "relative_intensity": 64, "raman_active": false, "kinetic_energy": "Zr 66%, O 22%"}, {"frequency_cm-1": 272, "symmetry": "B3u (∥ a)", "relative_intensity": 100, "raman_active": false, "kinetic_energy": "O 54%, Zr 43%"}, {"frequency_cm-1": 341, "symmetry": "B2u (∥ b)", "relative_intensity": 60, "raman_active": false, "kinetic_energy": "Zr 56%, O 43%", "motion": "stretches Zr–O"}, {"frequency_cm-1": 349, "symmetry": "B1u (∥ c)", "relative_intensity": 87, "raman_active": false, "kinetic_energy": "O 57%, Zr 32%"}, {"frequency_cm-1": 486, "symmetry": "B3u (∥ a)", "relative_intensity": 79, "raman_active": false, "kinetic_energy": "O 95%", "motion": "stretches Zr–O"}, {"frequency_cm-1": 488, "symmetry": "B2u (∥ b)", "relative_intensity": 62, "raman_active": false, "kinetic_energy": "O 99%", "motion": "stretches Zr–O"}, {"frequency_cm-1": 512, "symmetry": "B1u (∥ c)", "relative_intensity": 53, "raman_active": false, "kinetic_energy": "O 98%", "motion": "stretches Zr–O"}, {"frequency_cm-1": 769, "symmetry": "B3g", "relative_intensity": null, "raman_active": true, "kinetic_energy": "O 100%", "motion": "stretches Zr–O"}], "all_absorbing_lines_cm-1": [91, 125, 132, 140, 181, 192, 208, 213, 214, 244, 272, 272, 279, 282, 319, 341, 349, 382, 409, 413, 464, 486, 488, 494, 512], "their_relative_intensities": [39, 9, 9, 11, 42, 35, 73, 64, 8, 30, 100, 0, 5, 0, 4, 60, 87, 5, 1, 4, 2, 79, 62, 1, 53]}, "structure": {"cell": {"a": 5.77, "b": 8.013, "c": 5.579}, "sites": [["Ca", "4c", 0.0516, 0.25, 0.4861], ["Zr", "4a", 0, 0, 0], ["O", "4c", 0.4583, 0.25, 0.6079], ["O", "8d", 0.2002, 0.5573, 0.6976]], "relaxed_in": "r²SCAN", "starting_structure": "a measured one from the Crystallography Open Database"}, "ground_state": {"method": "r²SCAN", "program": "dft", "energy_above_hull_meV_per_atom": 0, "magnetic_order": "none"}, "notes_on_the_results": {"notes": ["The second strongest line, at 349 cm⁻¹, is 87% as strong as the strongest, so a small error could make them change places.", "The Born charges, as means over directions and each element's atoms, are 2.40 for Ca, 5.75 for Zr and −2.71 for O.", "The remaining notes are on the crystal's structure and ground state.", "Learned potentials relaxed some other structures of this formula and put them higher, and DFT didn't calculate them, so one may still be lower."]}, "run_times": {"this_property": ["r²SCAN DFPT Γ-point phonons, permittivity and Born charges with their ground state (20 atoms, 36 k-points, 144-point k-mesh for the field's response in a reduced basis): 3.0 min on 16 vCPUs (AMD EPYC)."]}}